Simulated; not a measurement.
{"formula": "HfRh2Pt8", "space_group": "C2/m", "property": "magnetic ground state among collinear orders", "method": {"name": "r²SCAN", "program": "dft", "known_error": "On metals with no moment on V to Ni or in an f shell in our tests, it told rightly whether a magnet has a net moment or is an antiferromagnet in 4 of 7, gave moments to 7 of 18 that have no magnetic order, and made weak magnets' moments several times too large. Its competing phases and elements may have used any of our builds. Put on one zero, their energies agreed within 0.13 meV per atom in nine of ten, but about one magnetic run in fifty ended in another state."}, "notes": ["The moments are spins alone, and a site's is that within a sphere whose radius is about 0.4 of its atom's shortest bond.", "A label such as Pt1 counts that element's sites, in the structure's order.", "The values with spin–orbit coupling rest on a further run, with no atom moved and the spins started along c. All the others leave it out.", "The magnetic orders were compared without spin–orbit coupling, which is strong on Rh, and can change which is lowest."], "caution": "Some of these results are doubtful; see the notes after them.", "structure": {"cell": {"a": 14.238, "b": 3.931, "c": 6.27, "beta": 105.42}, "sites": [["Hf", "2a", 0, 0, 0], ["Rh", "4i", 0.2766, 0, 0.3714], ["Pt", "4i", 0.0938, 0, 0.4468], ["Pt", "4i", 0.1834, 0, 0.9148], ["Pt", "4i", 0.3641, 0, 0.8161], ["Pt", "4i", 0.4528, 0, 0.2742]], "relaxed_in": "r²SCAN", "starting_structure": "a calculated one from the Alexandria database"}, "values": {"magnetic_order": "ferromagnetic", "kind_of_order_is_decided_in_this_method": true, "net_moment_μB_per_formula_unit": 2.24, "magnetisation_T": 0.15, "site_moments_μB": {"Rh": 0.59, "Pt1": 0.21, "Pt2": 0.13, "Pt3": 0.16, "Pt4": 0.1}, "spin_polarisation_at_fermi_level_percent": -1, "with_spin_orbit": {"sizes_of_spin_moments_μB": {"Rh": 0.45, "Pt": 0.11}, "net_spin_moment_μB_per_formula_unit": 1.65}, "without_it_on_the_same_k_points": {"sizes_of_spin_moments_μB": {"Rh": 0.63, "Pt": {"from": 0.11, "to": 0.22}}, "net_spin_moment_μB_per_formula_unit": 2.4}, "list_of_orders": [{"order": "parallel spins", "energy_meV_per_magnetic_atom": 0}, {"order": "spins opposed in none of the Rh–Rh pairs at 4.92 Å and all at 6.13 Å", "energy_meV_per_magnetic_atom": 3.2}, {"order": "no moments", "energy_meV_per_magnetic_atom": 9.1}, {"order": "spins opposed in all of the Rh–Rh pairs at 4.92 Å and none at 6.13 Å (0.4 μB on Rh)", "energy_meV_per_magnetic_atom": 16.5}]}, "ground_state": {"method": "r²SCAN", "program": "dft", "energy_above_hull_meV_per_atom": 41}, "notes_on_the_results": {"notes": ["By their coarse meshes of k-points, the list's energies can be several meV off.", "The polarisation is averaged over about 0.1 eV, and is negative since it favours the minority spin.", "DFT often gives a metal weak moments that the real one lacks, so this one's may not be real.", "This is the lowest state found from 14 collinear starts. The list's distances and energies, per Rh, are from rougher runs with fewer k-points, on the structure relaxed from parallel spins. With the two compared states relaxed and with the full k-points, the best other state lies 4.5 meV per Rh higher."]}}